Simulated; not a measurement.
{"formula": "Y2Cr4Si3C3", "space_group": "C2/c", "property": "electric field gradients and quadrupole couplings", "method": {"name": "r²SCAN", "program": "dft", "known_error": "In our tests on 74 crystals, none a known magnet or with a U, 83 quadrupole couplings lay typically 10% from the measured ones, but small ones can be far off, and in four salts with nearly degenerate d orbitals Fe's Mössbauer splittings were mostly 1.6 to 3 times too large."}, "notes": ["The gradients are for atoms at rest. Vzz is the tensor's principal value of largest size. A coupling is the size of eQVzz/h, for the isotope's tabulated quadrupole moment Q (Stone, IAEA, INDC(NDS)-0833, 2021). A site's number counts its element's sites in the structure's order.", "The gradients are those of the magnetic state, whose order, uneven filling of the orbitals or slight distortion can give a site a gradient or an asymmetry that the structure's symmetry forbids. Where it makes a site's atoms differ, the largest is given. An NQR line leaves out the hyperfine field of that order, which would split it.", "The remaining notes are on the crystal's structure and ground state.", "r²SCAN puts the magnetic metals Cr, Fe and Co too low in energy beside many of their compounds, so one that has been made can seem unstable, most of all where that element is among its competing phases.", "r²SCAN can give a metal moments that are too large, or that the real one lacks, and can choose the wrong order."], "values": {"sites": {"Y": {"Vzz_1e21_V_per_m2": -2.15, "asymmetry": 0.46}, "Cr1": {"Vzz_1e21_V_per_m2": -1.92, "asymmetry": 0.31, "Vzz_axis": "at 15° to its shortest bond (to C)", "isotope": "53Cr", "quadrupole_coupling_size_MHz": 6.96, "highest_NQR_line_MHz": 3.54}, "Cr2": {"Vzz_1e21_V_per_m2": -1.78, "asymmetry": 0.34, "Vzz_axis": "at 13° to its shortest bond (to C)", "isotope": "53Cr", "quadrupole_coupling_size_MHz": 6.46, "highest_NQR_line_MHz": 3.29}, "Si1": {"Vzz_1e21_V_per_m2": -4.24, "asymmetry": 0.62}, "Si2": {"Vzz_1e21_V_per_m2": -4.38, "asymmetry": 0.55}, "C1": {"Vzz_1e21_V_per_m2": 0.32, "asymmetry": 0.51}, "C2": {"Vzz_1e21_V_per_m2": 0.52, "asymmetry": 0.23}}}, "structure": {"cell": {"a": 9.133, "b": 5.281, "c": 13.177, "beta": 103.22}, "sites": [["Y", "8f", 0.0397, 0.0795, 0.8802], ["Cr", "8f", 0.1092, 0.4061, 0.079], ["Cr", "8f", 0.2289, 0.4224, 0.4212], ["Si", "4e", 0, 0.426, 0.25], ["Si", "8f", 0.2467, 0.1637, 0.2502], ["C", "4c", 0.25, 0.25, 0], ["C", "8f", 0.0903, 0.2702, 0.5001]], "relaxed_in": "r²SCAN", "starting_structure": "a calculated one from the Open Quantum Materials Database"}, "ground_state": {"method": "r²SCAN", "program": "dft", "energy_above_hull_meV_per_atom": 64, "magnetic_order": "antiferromagnetic"}, "notes_on_the_results": {"notes": ["By Löwdin's projections, Cr1's d orbitals hold 5.07 electrons, and dxy + dx²−y² − (dxz + dyz)/2 − dz² is −0.08, with z along the axis of Vzz; Cr2's d orbitals hold 5.07 electrons, and dxy + dx²−y² − (dxz + dyz)/2 − dz² is −0.08, with z along the axis of Vzz. These counts move charge from anions to cations, so they compare only between sites with like neighbours, and to about 0.03 electron. A positive imbalance makes Vzz more positive, but uneven p orbitals, which aren't counted, often outweigh it.", "At Y, Si1, Si2, C1 and C2, a coarser mesh of k-points may change the gradient by up to a quarter, or by 0.04 × 10²¹ V/m² where it is small."]}, "run_times": {"this_property": ["r²SCAN single point with electric field gradients, 2 runs (24 atoms, spin-polarised): 5.8 min (288 k-points) and 11 min (676 k-points) on 16 vCPUs (Intel Xeon).", "r²SCAN single point (24 atoms, 288 k-points, spin-polarised): 4.3 min on 16 vCPUs (Intel Xeon).", "Together these used 5.5 vCPU-hours."]}}